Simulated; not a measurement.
{"formula": "Hf5Ge3", "space_group": "P6_3/mcm", "property": "dilute substitutional solute", "of": {"solute": "Sb"}, "method": {"name": "r²SCAN supercell, relaxed in a fixed cell and corrected for its strain", "program": "dft", "known_error": "In pure non-magnetic metals, plain r²SCAN missed 22 measured heats of solution by 0.13 eV on average and up to 0.5, 32 changes of volume by 0.6 Å³ and up to 3.8, with transition metals' the worst, and 18 bindings with a vacancy by 0.07 eV and up to 0.2, and all three heats at saturation were 0.3 to 0.7 eV too high; no compound was checked."}, "notes": ["One atom of Sb took the place of one of Ge or Hf in a supercell of 48 atoms that repeats every 9.7 Å, and the atoms were relaxed in the fixed cell. Each of three unlike sites was calculated.", "An element's sites are numbered in the order in which the structure lists them.", "The values leave out spin–orbit coupling."], "structure": {"cell": {"a": 7.96, "c": 5.53}, "sites": [["Hf", "4d", "1/3", "2/3", 0], ["Hf", "6g", 0.2525, 0, 0.25], ["Ge", "6g", 0.6109, 0, 0.25]], "relaxed_in": "r²SCAN", "starting_structure": "a calculated one from the Materials Project"}, "values": {"replaces": "Ge", "heat_of_solution_from_its_element_eV": -0.4, "chemical_potential_of_the_replaced_atom_for_that_heat_from_its_element_eV": -1.13, "heat_of_solution_at_saturation_eV": 0.34, "change_of_volume_Å3_per_solute_atom": 7.3}, "ground_state": {"method": "r²SCAN", "program": "dft", "energy_above_hull_meV_per_atom": 8, "magnetic_order": "none"}, "notes_on_the_results": {"notes": ["Its heat of solution on Ge is −0.40 eV, counted from rhombohedral Sb (space group R-3m), so dissolving it gives off heat. That is for the growth of the host that favours the solute most, with a chemical potential, counted from the element at 0 K, of −1.13 eV for Ge, in equilibrium with solid Hf₃Ge₂ from the Materials Project and solid Hf₂Ge from the Materials Project. The heat would be 2.38 eV on Hf1 and 2.65 eV on Hf2, in the growth that favours each. At saturation the heat on Ge is 0.34 eV, with chemical potentials, counted from the elements at 0 K, of −0.74 eV for Sb and −1.13 eV for Ge, in equilibrium with solid Hf₃Ge₂ from the Materials Project, solid Hf₂Ge from the Materials Project and solid HfSb from the Materials Project. The higher the heat at saturation, the less dissolves.", "With the Sb on Ge, relaxing moves the nearest atoms: 9 Hf by 0.07 Å outwards on average. The Sb stays on the site, and as nearest neighbours has 9 Hf at 2.81 to 3.04 Å and 2 Ge at 3.27 Å. By the cell's stress and the host's bulk modulus, each atom of Sb would swell the crystal by 7.3 Å³, or 38% of a mean atom's volume. For the fixed cell's strain, 0.02 eV has been taken off its energy there. This state has no moments, and no run started with one on the solute.", "On Hf1 the Sb would change the volume by +5.9 Å³, and has 2 Hf at 2.67 Å and 6 Ge at 2.94 Å. On Hf2 it would change the volume by +5.9 Å³, and has 5 Ge at 2.81 to 3.27 Å and 4 Hf at 3.20 to 3.36 Å.", "No site between the atoms was calculated. Each cell was relaxed again after the Sb had been pushed 0.3 Å off its place, so that no symmetry could hold it. That gained no more than 0.02 eV. A lower form may still have been missed. Zero-point motion and the entropy of vibrations are left out."]}, "run_times": {"this_property": ["Choice of a supercell: 2 s on 16 vCPUs (AMD EPYC).", "r²SCAN single point (16 atoms, 588 k-points): 23 s on 16 vCPUs (AMD EPYC).", "r²SCAN single point, 5 runs: from 24 s (16 atoms, 588 k-points) to 4.1 min (48 atoms, 196 k-points) on 16 vCPUs (AMD EPYC), summing to 11 min.", "r²SCAN relaxation in a fixed cell, 9 runs (48 atoms, 3×3×3 k-mesh): from 47 s to 2.2 min (both of those: 5 steps) on 16 vCPUs, summing to 13 min.", "Together these used 6.5 vCPU-hours.", "Its runs, timed or not, include those on the perfect crystal, but not any shared ones behind its elements' energies and its competing phases."]}}